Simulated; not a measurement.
{"kind": "the pinning of a ferroelectric domain wall by a point defect", "material": "AlN", "phase": "wurtzite (P6₃mc), whose non-polar parent has flat hexagonal layers. That phase is assumed, and needn't be the stable one, nor switch in practice", "condition": "a bulk crystal strained across its polar axis, by +4% in both directions, with c relaxed, as in a film", "wall": "180° wall on (21-30), an IDB* with a kink every 2½ cells, whose step moves those kinks", "defect": "Y in place of Al, neutral", "site": "at (0.333, 0.667, 0) of the non-polar parent's cell", "method": "Plane-wave PAW DFT at 0 K, with no applied field and no zero-point energy, in our DFT code, whose builds are named with the runs below. The main method is r²SCAN+rVV10, on whose forces the structures were relaxed. The periodic cell has 216 sites and two walls, and is 29 Å long. Its vectors are held at the clean cell's, midway through a step. The defect repeats every 8.5 Å along the wall, one to 83 Å², and every energy is for that area. One wall was put at 8 places, 1.1 Å apart. At each, the defect began on its own site, wherever the switching had carried that, and its diffusion wasn't searched. Deep in a domain the defect lies 8.8 Å or more from either wall. Each time DFT relaxed it, the learned potential PET-MAD then relaxed 11 shaken copies, and DFT tried the lowest other forms that it found, and those from the wall's other places, if any. A wall's stated distance leaves out any slide or lean of under a fifth of a step. At its lowest place, the host's moves and any empty site count from a clean cell whose wall lies only about there, which can shift them by 0.1 Å or more. A climbing elastic band joins each place to the next. It began on the clean wall's path, and on another too where PET-MAD found a lower one from other orders of the moving rows. The values in r²SCAN, PBEsol, LDA and HSE06 are single points on the main method's structures, stretched to each one's own lattice, which tend to agree better than separate relaxations would. Our DFT code's energies are on a shifted 2×2×1 k-mesh, at a cutoff of 540 eV (510 in HSE06). Its search for lower electronic states was on for each of those points, which were closed shells, without spin.", "numerical_checks": "For 55 cases in AlN, GaN and ZnO, a cell of 1.5 or 2 times the area, with longer columns, changed 54 bindings by 0.012 eV on average (7% of their mean size, and 0.15 eV at most, though some under 0.04 eV rose by half or more), and one by 0.22 eV, or 46% (GaN's N vacancy with a charge of +3, which took another form in the wider cell). But the barrier through the defect, less the clean wall's, fell in 46 of the 47 that have one, on average by about 100% of its mean size, and in nine enough to change its sign. For three defects in PbTiO₃, at 2.25 times the area, those two changes were 27% and 87%. For six at HfO₂'s Pbca wall, at twice the area, they were 7% and 104%, and for a charged vacancy the second changed sign. At another of HfO₂'s (010) walls three bindings fell by 8 to 38%, most for a charged vacancy that had held the wall partway through a step. So barriers, and such bindings, hold only for the cell that is named. Other walls of fluorites, and the niobates, hadn't been compared so. In 16 cases VASP's bindings on the same structures differed by 4% on average. Three times as many shaken copies changed none of 15 defects in AlN, HfO₂ and PbTiO₃ by over 1 meV, but shakes can miss a lower form altogether. Only fluorites can have had such starts, and the method says if they did. ", "series": ["The 180° wall on (21-30), an IDB* with a kink every 2½ cells, whose step moves those kinks, in AlN, a bulk crystal strained across its polar axis, by +4% in both directions, with c relaxed, as in a film, with a defect at (0.333, 0.667, 0) of the non-polar parent's cell, in a supercell of 216 sites, changing the defect", "The 180° wall on (21-30), an IDB* with a kink every 2½ cells, whose step moves those kinks, in AlN, with Y in place of Al, neutral, at (0.333, 0.667, 0) of the non-polar parent's cell, changing the biaxial strain"], "lab_check": "No measured barrier or binding energy was found, nor any directly measured wall energy, so those are unchecked. The main method met five of six marks on walls' structure and gap, which were set beforehand. At GaN's (10-10) wall one domain's Ga layers lie 7.5 pm along c from the other's N layers, against a measured 8 ± 1 (7% less), and the wall expands by 4.7 pm, against 0 ± 4, which is the miss (1.7% of the planes' spacing; Labat et al., doi:10.1021/acsnano.5b03857). That plane is lower than (11-20), as is seen. The gap there is unchanged within 0.4%, where luminescence suggests a fall of 0.55% (arXiv:1607.04036). That met its mark only barely, so small changes of a gap shouldn't be trusted. In GaN with 31% Sc, the steps between facing columns are 2% larger for the metals, and 15% smaller for N, than those imaged in a film that its authors modelled at that share (arXiv:2312.08645).", "frame": "The wall lies in the xy plane, with the domain A above it and B below, and a step moves it upwards, so that B grows. From the non-polar parent, A's cations are shifted against its anions towards +x, and B's towards −x, and at a 90° wall both towards +z as well. A row is a line of atoms along x.", "meanings": "The binding energy is how far the lowest of the wall's places lies below the defect deep in the domain that it prefers. It's about zero or negative for a defect that repels the wall. The highest climb is the largest rise from any place to a later one as the wall passes, where steps beyond those calculated are taken to have the clean barrier.", "binding_energy_eV": {"r²SCAN+rVV10": 0.187, "r²SCAN": 0.179, "PBEsol": 0.19, "LDA": 0.198, "HSE06": 0.189}, "energy_deep_in_B_less_that_deep_in_A_eV": {"r²SCAN+rVV10": 0.0, "r²SCAN": 0.0, "PBEsol": -0.001, "LDA": -0.001, "HSE06": 0.0}, "clean_wall's_barrier_eV": {"r²SCAN+rVV10": 0.665, "r²SCAN": 0.678, "PBEsol": 0.581, "LDA": 0.598, "HSE06": 0.654}, "barrier_of_the_step_through_the_defect_upwards_and_downwards_eV": {"r²SCAN+rVV10": [0.486, 0.503], "r²SCAN": [0.503, 0.52], "PBEsol": [0.413, 0.429], "LDA": [0.424, 0.44], "HSE06": [0.484, 0.501]}, "highest_climb_to_pass_the_defect_upwards_and_downwards_eV": {"r²SCAN+rVV10": [0.899, 0.852], "r²SCAN": [0.904, 0.857], "PBEsol": [0.808, 0.771], "LDA": [0.835, 0.796], "HSE06": [0.886, 0.844]}, "agreement": "The methods agree on the sign of the defect's binding energy to the wall, and span 10% of the largest value. The methods agree on the sign of the barrier of the step through the defect, as the mean of its two directions, less the clean wall's, and span 6% of the largest value. The methods agree on the sign of the highest climb to pass the defect, in the harder direction, less the clean wall's barrier, and span 5% of the largest value.", "as_the_wall_passes": {"states": ["defect deep in A", "wall 3.5 Å below the defect", "top of band 1", "wall 2.5 Å below the defect", "top of band 2", "wall 1.4 Å below the defect", "top of band 3", "wall 0.4 Å below the defect", "top of band 4", "wall 0.7 Å above the defect", "top of band 5", "wall 1.8 Å above the defect", "top of band 6", "wall 2.8 Å above the defect", "top of band 7", "wall 3.9 Å above the defect", "defect deep in B"], "energies_eV": {"r²SCAN+rVV10": [0.0, -0.019, 0.648, 0.023, 0.623, -0.187, 0.481, -0.155, 0.331, -0.172, 0.647, 0.036, 0.712, 0.03, 0.676, -0.013, 0.0], "r²SCAN": [0.0, -0.02, 0.658, 0.022, 0.64, -0.179, 0.501, -0.146, 0.357, -0.163, 0.66, 0.037, 0.724, 0.03, 0.689, -0.013, 0.0], "PBEsol": [0.0, -0.012, 0.567, 0.015, 0.524, -0.191, 0.391, -0.169, 0.245, -0.185, 0.551, 0.021, 0.617, 0.019, 0.582, -0.009, -0.001], "LDA": [0.0, -0.013, 0.586, 0.016, 0.539, -0.198, 0.401, -0.176, 0.249, -0.191, 0.569, 0.023, 0.636, 0.021, 0.6, -0.01, -0.001], "HSE06": [0.0, -0.016, 0.635, 0.019, 0.607, -0.189, 0.468, -0.159, 0.324, -0.176, 0.628, 0.031, 0.697, 0.025, 0.66, -0.011, 0.0]}}, "in_r²SCAN+rVV10": {"clean_wall_energy_mJ_per_m2": 236, "single_domain": {"lattice_Å": {"a": 3.228, "c": 4.846}, "tensile_stress_GPa": {"a": 16.4, "c": 0.0}, "change_of_polarisation_as_the_wall_passes_by_Berry_phases_µC_per_cm2": 232.2}, "deep_in_A": {"Y in place of Al": {"distances_to_the_nearest_counter_ions_Å": [2.2, 2.2, 2.21, 2.25, 2.67], "Bader_charge": 2.0}, "furthest_move_of_a_host_atom": "N, by 0.32 Å"}, "deep_in_B": {"Y in place of Al": {"distances_to_the_nearest_counter_ions_Å": [2.2, 2.2, 2.21, 2.25, 2.67], "Bader_charge": 2.0}, "furthest_move_of_a_host_atom": "N, by 0.32 Å"}, "at_the_lowest_of_the_wall's_places": {"Y in place of Al": {"distances_to_the_nearest_counter_ions_Å": [2.2, 2.2, 2.21, 2.31, 2.56], "Bader_charge": 2.0}, "furthest_move_of_a_host_atom": "N, by 0.32 Å"}}, "from_the_last_filled_level_to_the_first_empty_one_on_the_k-mesh_deep_in_A_deep_in_B_and_at_the_lowest_place_eV": {"r²SCAN+rVV10": [4.87, 4.87, 4.78], "HSE06": [5.62, 5.62, 5.55], "with_the_walls_and_no_defect": {"r²SCAN+rVV10": 4.87, "HSE06": 5.62}}, "structure_in_r²SCAN+rVV10": {"about": "The atoms within 3.9 Å of the defect at the lowest of the wall's places, in Å from it.", "atoms": ["Y 0.000 0.000 0.000", "N -0.334 -1.395 1.669", "N -0.326 2.135 0.425", "N 0.234 -0.669 -2.089", "N 2.314 -0.004 -0.026", "N -2.559 0.022 0.041", "Al 2.134 -0.623 -1.877", "Al -2.207 1.958 0.397", "Al -2.213 -1.276 1.534", "Al 2.723 -1.211 1.416", "Al 0.270 -3.089 1.136", "Al 2.727 1.833 0.348", "Al 0.277 2.491 2.177", "Al -0.324 -2.429 -2.253", "Al 0.267 3.157 -1.033", "Al 0.270 -0.644 3.276", "Al -2.750 -0.606 -1.847", "Al -0.333 0.630 -3.301", "N -0.219 -3.575 -0.692", "N -0.247 1.214 3.553", "N 0.166 2.449 -2.869", "N 2.181 -3.044 1.081"]}, "run_times": ["r²SCAN+rVV10 relaxation of the unit cell in our DFT code, with starts or steps proposed by the learned potential PET-MAD, and its Berry phases, 2 runs (4 atoms): 26 to 50 s each on 8 vCPUs (AMD EPYC).", "r²SCAN+rVV10 relaxations and elastic bands of a clean wall in our DFT code, with starts or steps proposed by the learned potential PET-MAD (108 atoms): 762 s on 8 vCPUs (AMD EPYC).", "r²SCAN+rVV10 single points in our DFT code, with a search for lower electronic states (108 atoms): 97 s on 8 vCPUs (AMD EPYC).", "r²SCAN+rVV10 relaxations and elastic bands of the clean wall in the defect's cell, in our DFT code, with starts or steps proposed by the learned potential PET-MAD (216 atoms): 2,131 s on 16 vCPUs (AMD EPYC).", "r²SCAN+rVV10 relaxations of the defect with the wall at one place, in our DFT code, with starts or steps proposed by the learned potential PET-MAD, 10 runs (216 atoms): 155 to 4,453 s each on 16 vCPUs (AMD EPYC, Intel Xeon).", "r²SCAN+rVV10 relaxations in our DFT code, where the defect's forms at the wall's places differed, from each other's: 7 s on 16 vCPUs (Intel Xeon).", "r²SCAN+rVV10 elastic bands of one step of the wall, in our DFT code, with starts or steps proposed by the learned potential PET-MAD, 7 runs (216 atoms): 472 to 1,081 s each on 16 vCPUs (AMD EPYC, AMD EPYC 9R45, Intel Xeon Platinum 8375C).", "r²SCAN+rVV10 single points in our DFT code, with a search for lower electronic states, 2 runs (216 atoms): 390 to 2,406 s each on 16 vCPUs (AMD EPYC, Intel Xeon).", "r²SCAN relaxation of the unit cell in our DFT code, with starts or steps proposed by the learned potential PET-MAD, and its Berry phases, 2 runs (4 atoms): 22 to 28 s each on 8 vCPUs (AMD EPYC).", "r²SCAN single points in our DFT code, with a search for lower electronic states, 2 runs (216 atoms): 291 to 942 s each on 16 vCPUs (AMD EPYC).", "PBEsol relaxation of the unit cell in our DFT code, with starts or steps proposed by the learned potential PET-MAD, and its Berry phases, 2 runs (4 atoms): 20 to 32 s each on 8 vCPUs (AMD EPYC).", "PBEsol single points in our DFT code, with a search for lower electronic states, 2 runs (216 atoms): 179 to 685 s each on 16 vCPUs (AMD EPYC, Intel Xeon).", "LDA relaxation of the unit cell in our DFT code, with starts or steps proposed by the learned potential PET-MAD, and its Berry phases, 2 runs (4 atoms): 17 to 19 s each on 8 vCPUs (AMD EPYC).", "LDA single points in our DFT code, with a search for lower electronic states, 2 runs (216 atoms): 158 to 602 s each on 16 vCPUs (AMD EPYC, Intel Xeon Platinum 8488C).", "HSE06 relaxation of the unit cell in our DFT code, with starts or steps proposed by the learned potential PET-MAD, 2 runs (4 atoms): 19 to 23 s each on 8 vCPUs (AMD EPYC).", "HSE06 single points in our DFT code, with a search for lower electronic states (216 atoms): 3,358 s on 16 vCPUs (AMD EPYC).", "HSE06 single points in our DFT code, with a search for lower electronic states (216 atoms): 193 s on one H100."]}